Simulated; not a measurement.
{"formula": "LuNbO4", "space_group": "P2/c", "property": "point defect", "of": {"defect": "interstitial Lu"}, "method": {"name": "HSE06 supercell at one k-point, with the atoms held where r²SCAN left them after a search in PBEsol, and corrected for its size", "program": "VASP 6.6.1, with our DFT code for the band gap and the permittivities, and pydefect 0.10.1 for the correction"}, "notes": ["Charges from +3 to −1 were calculated, in a supercell of 96 atoms whose images lie 10.7 Å apart. There, at one mean-value k-point, away from Γ, VASP relaxed 13 defect structures with PBEsol, and then, with r²SCAN, the best at each charge that the defect held. A relaxation stops, often at its first step in the second functional, once it is predicted to gain under 4 meV more in the first or 8 meV in the second, and that gain is counted. One that runs out of steps may have up to 50 meV left. The size correction (after Kumagai and Oba) uses a static permittivity of 15 to 23 by axis.", "Each charge's spin was chosen at a k-point that splits degenerate levels, and in PBEsol unless another came close there, so a higher one may be the true one. Only its likeliest places were calculated, so a lower one may have been missed. Only the nearest neighbours are listed, so longer bonds may be left out.", "In such a compound of Nb, HSE06's gap may be too wide as well as too narrow, and the levels' depths err with it.", "The remaining notes are on the crystal's structure and ground state.", "In a wide-gap oxide of Ti, V, Nb, Ta, Mo or W, the gap in r²SCAN is typically 0 to 15% below the measured edge of absorption, by our tests."], "caution": "Some of these results are doubtful; see the notes after them.", "values": {"host_band_gap_eV": 4.97, "stable_charges": [3, 2, 0], "further_charges_may_be_stable": true, "transition_levels": [{"charges": "+3/+2", "above_valence_band_eV": 3.6, "below_conduction_band_eV": 1.37}, {"charges": "+2/0", "above_valence_band_eV": 3.74, "below_conduction_band_eV": 1.23}]}, "structure": {"cell": {"a": 5.051, "b": 5.358, "c": 5.246, "beta": 95.29}, "sites": [["Lu", "2e", 0, 0.2409, 0.25], ["Nb", "2f", 0.5, 0.7088, 0.25], ["O", "4g", 0.2503, 0.0744, 0.5891], ["O", "4g", 0.2605, 0.4403, 0.9799]], "relaxed_in": "r²SCAN", "starting_structure": "a calculated one from the Materials Project"}, "ground_state": {"method": "r²SCAN", "program": "our DFT code", "energy_above_hull_meV_per_atom": 0, "magnetic_order": "none"}, "notes_on_the_results": {"notes": ["VASP then ran HSE06 on five of the defect's structures and on the perfect cell, with the atoms held. Those are the states that were stable in r²SCAN or might become so, and the hybrid hasn't tested any other charge. The valence-band top is the perfect cell's highest level, moved by r²SCAN's step from its k-point to the true top, and the gap of 5.0 eV is HSE06's by our DFT code.", "As the Fermi level rises through the gap, the defect's charge goes from +3 to +2, then 0. (+3/+2) lies 3.60 eV above the valence-band top and 1.37 eV below the conduction-band bottom. (+2/0) lies 3.74 eV above the valence-band top and 1.23 eV below the conduction-band bottom. It takes more than one electron at once, but there the charge +1 lies 0.08 eV higher, so near that a negative U isn't shown. No negative state was found to be stable in the gap (though the crossing (0/−1) lies only 0.19 eV inside the conduction band).", "Counting from the valence-band top, the study from r²SCAN's energies, in the same gap, has (+3/+2) at 3.39 eV; (+2/+1) at 3.76 eV; (+1/0) at 3.97 eV; (0/−1) at 4.53 eV.", "At a charge of +3, it has 8 O at 2.20 to 2.29 Å. At a charge of +2, with one unpaired electron and 73% of the atoms' spin on three Nb and one Lu, it has 8 O at 2.22 to 2.30 Å. At a charge of 0, with one unpaired electron and 88% of the atoms' spin on three Nb, it has 8 O at 2.23 to 2.36 Å.", "At a charge of 0, HSE06 leaves a force of 0.8 eV/Å, net of any in the perfect cell, on an atom, so that state might gain up to some tenths of an eV by relaxing.", "In r²SCAN another spin lay about as low at a charge of +1. The hybrid wasn't run with that spin, so such a charge may be more stable than it seems here.", "Another form of this crystal is 5 meV per atom lower, so this one may be unstable to a distortion that this supercell can't hold."], "on_the_method": {"known_error": "This sort of defect wasn't checked systematically, but donors' levels deeper than 0.1 eV were 0.3 eV from measured ones on average, and anion vacancies' 0.5 eV."}}, "run_times": {"this_property": ["Our DFT code, r²SCAN single point (12 atoms, 72 k-points): 8 s on 4 vCPUs (Intel Xeon).", "Our DFT code, HSE06 single point with band energies (12 atoms, 40 k-points, bands at 3 k-points): 52 s on 16 vCPUs (AMD EPYC).", "Our DFT code, r²SCAN single point with band energies (12 atoms, 160 k-points, bands at 4 k-points): 13 s on 4 vCPUs (Intel Xeon).", "Our DFT code, r²SCAN DFPT Γ-point phonons, permittivity and Born charges with their ground state (12 atoms, 72 k-points, further k-points of its own for the field's response): 25 s on 16 vCPUs (AMD EPYC).", "pydefect, finite-size charge corrections, 20 runs: 2 to 4 s each on 4 vCPUs, summing to 47 s.", "Its runs, timed or not, include those on the perfect crystal, and the semilocal search for the defect's structures."]}}